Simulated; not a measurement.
{"formula": "C16H12N4O22Rb2U", "space_group": "P-1", "property": "electric field gradients and quadrupole couplings", "method": {"name": "r²SCAN+U (U = 1 eV on uranium)", "program": "dft", "known_error": "In our tests on 74 crystals, none a known magnet or with a U, 83 quadrupole couplings lay typically 10% from the measured ones, but small ones can be far off, and in four salts with nearly degenerate d orbitals Fe's Mössbauer splittings were mostly 1.6 to 3 times too large."}, "notes": ["The gradients are for atoms at rest. Vzz is the tensor's principal value of largest size. A coupling is the size of eQVzz/h, for the isotope's tabulated quadrupole moment Q (Stone, IAEA, INDC(NDS)-0833, 2021). A site's number counts its element's sites in the structure's order. The gradients are calculated with harder PAW data than usual, which can change the gradients at elements other than U by about a tenth.", "Spin–orbit coupling is left out, which can move the gradients at and beside U. In our tests it moved some heavy elements' by next to nothing, and Bi's in Bi₂Se₃ by over half.", "Our tests had no ²H, and no ¹⁴N in a molecule. Where water or a CH₃, NH₃ or NH₄ group turns, a measured coupling is an average, and can be far smaller.", "The remaining notes are on the crystal's structure and ground state.", "In our tests on UO₂, CeO₂ and CeF₃, the gap in r²SCAN+U was about 1 to 3 eV too narrow (against the measured gaps in Chen and Kaltsoyannis, J. Phys. Chem. C 126, 11426, 2022; Lukens et al., Chemical Science, 2023; and Itoh et al., Journal of Luminescence, 2009).", "With spin–orbit coupling a gap in r²SCAN+U is usually too narrow, so it needn't be nearer the real one than the gap without."], "caution": "Some of these results are doubtful; see the notes after them.", "values": {"sites": {"Rb": {"Vzz_1e21_V_per_m2": -6.22, "asymmetry": 0.44, "isotope": "87Rb", "quadrupole_coupling_size_MHz": 20.1, "highest_NQR_line_MHz": 10.3}, "U": {"Vzz_1e21_V_per_m2": 106, "asymmetry": 0.21, "Vzz_axis": "towards a neighbouring O"}, "C1": {"Vzz_1e21_V_per_m2": 4.35, "asymmetry": 0.26}, "C2": {"Vzz_1e21_V_per_m2": 4.36, "asymmetry": 0.25}, "C3": {"Vzz_1e21_V_per_m2": 3.27, "asymmetry": 0.52}, "C4": {"Vzz_1e21_V_per_m2": 3.47, "asymmetry": 0.52}, "C5": {"Vzz_1e21_V_per_m2": 3.44, "asymmetry": 0.37}, "C6": {"Vzz_1e21_V_per_m2": 4.34, "asymmetry": 0.54}, "C7": {"Vzz_1e21_V_per_m2": 3.47, "asymmetry": 0.36}, "C8": {"Vzz_1e21_V_per_m2": 4.5, "asymmetry": 0.53}, "O1": {"Vzz_1e21_V_per_m2": -11.4, "asymmetry": 0.74, "isotope": "17O", "quadrupole_coupling_size_MHz": 7.04, "highest_NQR_line_MHz": 1.94}, "O2": {"Vzz_1e21_V_per_m2": -11.1, "asymmetry": 0.82, "isotope": "17O", "quadrupole_coupling_size_MHz": 6.88, "highest_NQR_line_MHz": 1.87}, "O3": {"Vzz_1e21_V_per_m2": -13.8, "asymmetry": 0.12, "isotope": "17O", "quadrupole_coupling_size_MHz": 8.57, "highest_NQR_line_MHz": 2.56}, "O4": {"Vzz_1e21_V_per_m2": 1.02, "asymmetry": 0.89, "isotope": "17O", "quadrupole_coupling_size_MHz": 0.633, "highest_NQR_line_MHz": 0.17}, "O5": {"Vzz_1e21_V_per_m2": -13.6, "asymmetry": 0.36, "isotope": "17O", "quadrupole_coupling_size_MHz": 8.43, "highest_NQR_line_MHz": 2.47}, "O6": {"Vzz_1e21_V_per_m2": -13.3, "asymmetry": 0.41, "isotope": "17O", "quadrupole_coupling_size_MHz": 8.26, "highest_NQR_line_MHz": 2.4}, "O7": {"Vzz_1e21_V_per_m2": -14.2, "asymmetry": 0.1, "isotope": "17O", "quadrupole_coupling_size_MHz": 8.8, "highest_NQR_line_MHz": 2.63}, "O8": {"Vzz_1e21_V_per_m2": 11.9, "asymmetry": 0.05, "isotope": "17O", "quadrupole_coupling_size_MHz": 7.37, "highest_NQR_line_MHz": 2.21}, "O9": {"Vzz_1e21_V_per_m2": -13.7, "asymmetry": 0.75, "isotope": "17O", "quadrupole_coupling_size_MHz": 8.51, "highest_NQR_line_MHz": 2.35}, "O10": {"Vzz_1e21_V_per_m2": 12.0, "asymmetry": 0.25, "isotope": "17O", "quadrupole_coupling_size_MHz": 7.42, "highest_NQR_line_MHz": 2.2}, "O11": {"Vzz_1e21_V_per_m2": -12.4, "asymmetry": 0.8, "isotope": "17O", "quadrupole_coupling_size_MHz": 7.7, "highest_NQR_line_MHz": 2.11}, "N1": {"Vzz_1e21_V_per_m2": -8.2, "asymmetry": 0.49, "isotope": "14N", "quadrupole_coupling_size_MHz": 4.05, "highest_NQR_line_MHz": 3.53}, "N2": {"Vzz_1e21_V_per_m2": -10.3, "asymmetry": 0.35, "isotope": "14N", "quadrupole_coupling_size_MHz": 5.08, "highest_NQR_line_MHz": 4.25}, "H1": {"Vzz_1e21_V_per_m2": 3.55, "asymmetry": 0.13, "isotope": "2H", "quadrupole_coupling_size_MHz": 0.246, "highest_NQR_line_MHz": 0.192}, "H2": {"Vzz_1e21_V_per_m2": 3.54, "asymmetry": 0.11, "isotope": "2H", "quadrupole_coupling_size_MHz": 0.245, "highest_NQR_line_MHz": 0.19}, "H3": {"Vzz_1e21_V_per_m2": 1.62, "asymmetry": 0.18, "isotope": "2H", "quadrupole_coupling_size_MHz": 0.112, "highest_NQR_line_MHz": 0.089}, "H4": {"Vzz_1e21_V_per_m2": 3.12, "asymmetry": 0.12, "isotope": "2H", "quadrupole_coupling_size_MHz": 0.216, "highest_NQR_line_MHz": 0.169}, "H5": {"Vzz_1e21_V_per_m2": 3.41, "asymmetry": 0.14, "isotope": "2H", "quadrupole_coupling_size_MHz": 0.236, "highest_NQR_line_MHz": 0.185}, "H6": {"Vzz_1e21_V_per_m2": 1.95, "asymmetry": 0.17, "isotope": "2H", "quadrupole_coupling_size_MHz": 0.135, "highest_NQR_line_MHz": 0.107}}}, "structure": {"cell": {"a": 8.191, "b": 8.743, "c": 10.411, "alpha": 109.5, "beta": 108.27, "gamma": 88.86}, "sites": [["Rb", "2i", 0.0595, 0.2681, 0.4896], ["U", "1a", 0, 0, 0], ["C", "2i", 0.1603, 0.6546, 0.8261], ["C", "2i", 0.1796, 0.9088, 0.3075], ["C", "2i", 0.1875, 0.6243, 0.9649], ["C", "2i", 0.2072, 0.754, 0.2013], ["C", "2i", 0.2509, 0.4871, 0.9971], ["C", "2i", 0.265, 0.3323, 0.8825], ["C", "2i", 0.2759, 0.6188, 0.2334], ["C", "2i", 0.3227, 0.6113, 0.3828], ["O", "2i", 0.0876, 0.7823, 0.8204], ["O", "2i", 0.1235, 0.0166, 0.2527], ["O", "2i", 0.1398, 0.265, 0.778], ["O", "2i", 0.1902, 0.1179, 0.0296], ["O", "2i", 0.217, 0.5631, 0.733], ["O", "2i", 0.211, 0.9209, 0.4354], ["O", "2i", 0.2196, 0.5474, 0.4164], ["O", "2i", 0.4186, 0.2814, 0.9102], ["O", "2i", 0.4522, 0.0302, 0.714], ["O", "2i", 0.4804, 0.6729, 0.4641], ["O", "2i", 0.4924, 0.7166, 0.7225], ["N", "2i", 0.1638, 0.7533, 0.0673], ["N", "2i", 0.2953, 0.4861, 0.1315], ["H", "2i", 0.37, 0.0006, 0.6168], ["H", "2i", 0.4134, 0.3093, 0.2053], ["H", "2i", 0.4209, 0.1744, 0.829], ["H", "2i", 0.3879, 0.6568, 0.7164], ["H", "2i", 0.471, 0.9283, 0.7336], ["H", "2i", 0.4967, 0.678, 0.5668]], "relaxed_in": "r²SCAN+U (U = 1 eV on uranium)", "starting_structure": "a measured one from the Crystallography Open Database"}, "ground_state": {"method": "r²SCAN+U", "program": "dft", "energy_above_hull_meV_per_atom": 136, "magnetic_order": "none"}, "notes_on_the_results": {"notes": ["Where the asymmetry is near 1, Vzz's sign and axis say little."]}, "run_times": {"this_property": ["r²SCAN+U single point with electric field gradients (57 atoms, 72 k-points, 800 eV cutoff): 5.4 min on 16 vCPUs (Intel Xeon)."]}}